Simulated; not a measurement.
{"formula": "Zr3Ni2", "space_group": "P4/mbm", "property": "electric field gradients and quadrupole couplings", "method": {"name": "r²SCAN", "program": "our DFT code", "known_error": "In our tests on 74 crystals, 83 quadrupole couplings of various elements lay typically 10% from the measured ones, and within 25% four times in five, though small ones can be far off."}, "notes": ["The gradients are for atoms at rest. Vzz is the tensor's principal value of largest size. A coupling is the size of eQVzz/h, for the isotope's tabulated quadrupole moment Q (Stone, IAEA, INDC(NDS)-0833, 2021). A site's number counts its element's sites in the structure's order.", "The gradient at Ni is less sure than the known error says. In our repeats of gradients over 0.3 × 10²¹ V/m² that passed our other checks, our DFT code's and VASP's sizes differed by over a quarter at 17 of 48 sites of Ni and 12 of 44 of Ir, against 4% of all others."], "caution": "Some of these results are doubtful; see the notes after them.", "structure": {"cell": {"a": 7.334, "c": 3.301}, "sites": [["Zr", "2a", 0, 0, 0], ["Zr", "4h", 0.1661, 0.6661, 0.5], ["Ni", "4g", 0.3762, 0.8762, 0]], "relaxed_in": "r²SCAN", "starting_structure": "a calculated one from the Open Quantum Materials Database"}, "values": {"sites": {"Zr1": {"Vzz_1e21_V_per_m2": 6.55, "asymmetry": 0.0, "isotope": "91Zr", "quadrupole_coupling_size_MHz": 27.9, "highest_NQR_line_MHz": 8.36}, "Zr2": {"Vzz_1e21_V_per_m2": 3.99, "asymmetry": 0.39, "isotope": "91Zr", "quadrupole_coupling_size_MHz": 17.0, "highest_NQR_line_MHz": 4.95}, "Ni": {"Vzz_1e21_V_per_m2": 4.03, "asymmetry": 0.87, "Vzz_axis": "along c", "isotope": "61Ni", "quadrupole_coupling_size_MHz": 15.8, "highest_NQR_line_MHz": 8.83}}}, "ground_state": {"method": "r²SCAN", "program": "our DFT code", "energy_above_hull_meV_per_atom": 57, "magnetic_order": "none"}, "notes_on_the_results": {"notes": ["By Löwdin's projections, Ni's d orbitals hold 8.80 electrons, and dxy + dx²−y² − (dxz + dyz)/2 − dz² is −0.08, with z along the axis of Vzz. These counts move charge from anions to cations, so they compare only between sites with like neighbours, and to about 0.03 electron. A positive imbalance makes Vzz more positive, but uneven p orbitals, which aren't counted, often outweigh it.", "At Zr1 and Zr2, a coarser mesh of k-points may change the gradient by up to a quarter, or by 0.04 × 10²¹ V/m² where it is small.", "Where the asymmetry is near 1, Vzz's sign and axis say little."]}, "run_times": {"this_property": ["Our DFT code, r²SCAN single point with electric field gradients (10 atoms, 2,176 k-points): 17 s on 16 vCPUs (AMD EPYC).", "Our DFT code, r²SCAN single point with electric field gradients (10 atoms, 1,078 k-points): 36 s on 4 vCPUs (AMD EPYC).", "Our DFT code, r²SCAN single point (10 atoms, 500 k-points): 27 s on 4 vCPUs (AMD EPYC).", "Together these used 8.7 vCPU-minutes."]}}